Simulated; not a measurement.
{"formula": "Sr4RhBr5", "space_group": "C2/m", "property": "spin–orbit splittings at the band edges", "method": {"name": "r²SCAN with spin–orbit coupling", "program": "dft", "known_error": "In our tests on 11 semiconductors with no atom heavier than tellurium, r²SCAN's split-off energies were typically 5% under the measured ones (in Carrier and Wei, arXiv:cond-mat/0403409), while its gaps are usually too narrow, and its spin splittings have had only one test against measurement (Sakano et al., arXiv:1205.3005)."}, "notes": ["The bands, and so the gap, were made self-consistent with spin–orbit coupling, with no atom moved.", "The crystal has an inversion, which with time reversal keeps every level twofold, so no band's spins are split.", "Coordinates of k are in the reciprocal axes of the conventional cell.", "The remaining notes are on the crystal's structure and ground state.", "In our tests on compounds of Rh, Ir, Pd, Pt or Au with oxygen or a halogen, the gap in r²SCAN+rVV10 was typically 30 to 50% narrower than HSE06's, which may itself be too wide."], "values": {"r²SCAN_gap_without_the_coupling_eV": 1.16, "r²SCAN_gap_with_the_coupling_eV": 1.13, "valence_top_at": "zone-boundary point k = (0.5, 0.5, −0.5)", "conduction_bottom_at": "zone-boundary point k = (0.5, 0.5, −0.5)", "valence_spin_splitting_meV": 0, "valence_spin_splitting_coefficient_α_eV_Å": 0, "conduction_spin_splitting_meV": 0, "conduction_spin_splitting_coefficient_α_eV_Å": 0}, "structure": {"cell": {"a": 19.03, "b": 4.383, "c": 8.576, "beta": 107.55}, "sites": [["Sr", "4i", 0.1621, 0, 0.1113], ["Sr", "4i", 0.4971, 0, 0.7608], ["Rh", "2a", 0, 0, 0], ["Br", "2c", 0, 0, 0.5], ["Br", "4i", 0.3315, 0, 0.1436], ["Br", "4i", 0.3291, 0, 0.6417]], "relaxed_in": "r²SCAN+rVV10", "starting_structure": "a calculated one from the Alexandria database"}, "ground_state": {"method": "r²SCAN+rVV10", "program": "dft", "energy_above_hull_meV_per_atom": 68, "magnetic_order": "none"}, "notes_on_the_results": {"notes": ["Without the coupling, neither edge is a threefold level that lies clear of the other bands, so no split-off energy is given."]}, "run_times": {"this_property": ["r²SCAN single point, 2 runs (10 atoms): 10 s (36 k-points) and 39 s (135 k-points) on 4 vCPUs (Intel Xeon).", "r²SCAN single point with band energies (10 atoms, 36 k-points, bands at 65 k-points): 9 s on 16 vCPUs (Intel Xeon).", "r²SCAN single point with band energies (10 atoms, 36 k-points, bands at 24 k-points): 19 s on 4 vCPUs (Intel Xeon).", "r²SCAN+SOC single point with band energies (10 atoms, 36 k-points, with a search for the band edges over many further k-points): 24 s on 16 vCPUs (Intel Xeon).", "Together these used 13 vCPU-minutes."]}}